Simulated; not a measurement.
{"formula": "V6O11F", "space_group": "Pm", "property": "effective masses", "method": {"name": "r²SCAN+U without spin–orbit coupling or phonons, as the bare bands' conductivity masses, averaged over each edge's carriers at 300 K", "program": "The DFT code and BoltzTraP2 26.3.1", "known_error": "We have no test on magnets, whose masses depend strongly on the functional and the U."}, "notes": ["A carrier's mass is the harmonic mean over directions.", "The distance to the next band is the least at one k-point, among the states within 0.1 eV of the edge.", "A density-of-states mass is that of one band with both spins which would hold as many carriers.", "The moments are held in their order, which a real crystal may have lost at 300 K. Another order, even of nearly the same energy, can halve or double a heavy mass.", "The calculated cell is nearly 3 copies of a smaller one. That folds the bands, so the next band can be the same one, brought from another wavevector.", "These masses can depend strongly on the U, and with the same U two codes differed by a quarter in one of our tests. Real carriers in such a crystal may hop as small polarons, which are left out.", "The remaining notes are on the crystal's structure and ground state.", "In our tests on oxides, the gap in r²SCAN with a U missed measured ones by 0.5 eV on average, and was about as often too wide as too narrow.", "r²SCAN+U can choose the wrong magnetic order, or give one to a crystal that really has none.", "With a U, an order of the d orbitals can distort a crystal far more than it really does."], "caution": "Some of these results are doubtful; see the notes after them.", "structure": {"cell": {"a": 6.453, "b": 2.982, "c": 9.91, "beta": 108.92}, "sites": [["V", "1a", 0, 0, 0], ["V", "1a", 0.2791, 0, 0.6649], ["V", "1a", 0.6109, 0, 0.3324], ["V", "1b", 0.1408, 0.5, 0.3318], ["V", "1b", 0.5047, 0.5, 0.9973], ["V", "1b", 0.7777, 0.5, 0.6677], ["O", "1a", 0.068, 0, 0.1968], ["O", "1a", 0.198, 0, 0.4684], ["O", "1a", 0.4135, 0, 0.8671], ["O", "1a", 0.5502, 0, 0.138], ["O", "1a", 0.7374, 0, 0.5283], ["O", "1a", 0.8689, 0, 0.799], ["O", "1b", 0.1009, 0.5, 0.6697], ["O", "1b", 0.1818, 0.5, 0.9995], ["O", "1b", 0.4368, 0.5, 0.3331], ["O", "1b", 0.5034, 0.5, 0.6631], ["O", "1b", 0.7772, 0.5, 0.9994], ["F", "1b", 0.8287, 0.5, 0.3339]], "relaxed_in": "r²SCAN+U (U = 1 eV on V)", "starting_structure": "a calculated one from the Alexandria database"}, "values": {"electron_mass_mₑ": 1.8, "electron_masses_by_direction_mₑ": {"at 9° from c": 1.2, "at 9° from the normal to the bc plane": 2.3, "along b": 2.5}, "electron_density_of_states_mass_mₑ": 2.2, "effective_density_of_conduction_states_at_300_K_per_cm3": 8.1e+19, "distance_to_the_next_conduction_band_of_its_spin_eV": 0.01, "distance_to_the_conduction_bottom_of_the_other_spin_eV": 1.02, "hole_mass_mₑ": 1.3, "hole_masses_by_direction_mₑ": {"at 3° from the normal to the ab plane": 0.65, "at 3° from a": 2.5, "along b": 2.5}, "hole_density_of_states_mass_mₑ": 0.92, "effective_density_of_valence_states_at_300_K_per_cm3": 2.2e+19, "distance_to_the_next_valence_band_of_its_spin_eV": 0.23, "distance_to_the_valence_top_of_the_other_spin_eV": 1.33}, "ground_state": {"method": "r²SCAN+U", "program": "dft", "energy_above_hull_meV_per_atom": 14, "magnetic_order": "ferromagnetic"}, "notes_on_the_results": {"notes": ["The gap of these bands, 0.30 eV, is well under HSE06's, 1.06, but HSE06 can overstate the gaps of such compounds, so either may be the nearer.", "The real crystal may be a metal, without these band edges.", "The remaining notes are on the crystal's structure and ground state.", "The crystal's relaxation began in space group Amm2 with 18 atoms in the primitive cell, and didn't keep that symmetry."]}, "run_times": {"this_property": ["r²SCAN+U single point with band energies, 5 runs (18 atoms, 216 k-points, spin-polarised): from 34 s (bands at 266 k-points) to 43 s (bands at 320 k-points) on 16 vCPUs, summing to 3.1 min.", "BoltzTraP2, band interpolation and Boltzmann transport (18 atoms, 8 bands, 596 irreducible k-points): 9 s on 4 vCPUs (Intel Xeon).", "Together these used 51 vCPU-minutes."]}}